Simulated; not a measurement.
{"material": "amorphous Ge₃₂Sb₂₆Te₂₈Se₁₄", "nominal_atomic_percent": {"Ge": 32.0, "Sb": 26.0, "Se": 14.0, "Te": 28.0}, "how_its_cells_were_made": "A learned potential (a NEP) cooled 6 melts of about 100 atoms (starting temperature 1200 K) at 0.7 K/ps, under 0.3 GPa, and another, PET-MAD, annealed them. VASP, in r²SCAN+rVV10 without spin, then relaxed each glass's atoms and volume at 0 K. The melts were cooled under a load, which was chosen to bring six trial glasses near their measured densities. So fast a quench leaves more disorder than a real glass has, and the composition may really crystallise or unmix.", "cells": 6, "density": {"method": "The volume that VASP's r²SCAN+rVV10 gave after the learned potential's quench.", "known_error": "It was about 4% under the measured density in 32 chalcogenide glasses and films.", "g_per_cm3": 5.54}, "thermal_conductivity": {"method": "Calculated by the harmonic theory of Allen and Feldman, in r²SCAN+rVV10 without spin, by our plane-wave PAW DFT code. That relaxed each cell's atoms again at its volume, to 0.003 eV/Å, and found its force constants by perturbation theory, at 300 eV and Γ. They were interpolated to 4×4×4 wavevectors. The long-ranged forces of the Born charges are left out in every cell, where the filled and empty levels at that k-point, which may be a defect's, lie within 0.5 eV, and the levels there are smeared by 0.05 eV. A mode's diffusivity sums its couplings to the others by the heat flux, and we gave that sum's delta function a Gaussian's standard deviation of 0.32 to 0.34 meV, which is four spacings of the lower half of the modes. The modes have Bose–Einstein statistics, and the structure is frozen at every temperature. Anharmonicity, the long free paths of sound waves, any electrons' heat and a film's interfaces are left out.", "known_error": "It usually reads low, and it failed its check on changes. For about 35 chalcogenide glasses and films at room temperature, it gave a median of about 0.75 of the measured value, and 0.6 to 1.15 for eight in ten. Most bulk selenides read about 0.7, as did Ge₂Sb₂Te₅, the best-measured film, while one laboratory's films and two Te-rich glasses mostly read high. It followed the changes among bulk Ge–Ga–Se glasses, but among like tellurides it did worse than assuming none. Other temperatures are unchecked, and many such glasses soften or crystallise below 600 K.", "numerical_tests": "In tests on about ten chalcogenide cells, another k-point moved the value at 300 K by up to 4%, and the recommended 500 eV by about 1% at most. Leaving out the Born charges' forces lowered it by 2 to 6%. VASP's force constants, with our own sum, gave 7% more in one cell. Twice the atoms moved GeSe₂'s by −1 ± 3%.", "at_300_k_w_per_m_k": 0.159, "its_standard_error_over_the_cells": 0.002, "by_cell_at_300_k_w_per_m_k": {"1": 0.164, "2": 0.156, "3": 0.152, "4": 0.161, "5": 0.159, "6": 0.163}, "thermal_diffusivity_at_300_k_mm2_per_s": 0.121, "by_temperature_w_per_m_k": {"100 K": 0.148, "150 K": 0.155, "200 K": 0.157, "250 K": 0.159, "300 K": 0.159, "400 K": 0.16, "500 K": 0.16, "600 K": 0.161}}, "minimum_thermal_conductivity": {"method": "Cahill and Pohl's formula, for comparison, with the speeds of sound from Voigt's averages of VASP's r²SCAN+rVV10 elastic constants. For those a learned potential proposed how the ions follow a strain.", "known_error": "It reads high. For about 35 chalcogenides, the value at 300 K was a median 1.3 times the measured one, and 1.1 to 2.1 for eight in ten. Such cells' Young's moduli average about 14% under the measured ones, so the speeds are probably a little low.", "longitudinal_and_transverse_speeds_km_per_s": [2.57, 1.42], "at_300_k_w_per_m_k": 0.3, "at_high_temperature_w_per_m_k": 0.31}, "thermodynamics": {"method": "Our harmonic sums over the same r²SCAN+rVV10 modes of our DFT code, at constant volume.", "known_error": "They weren't checked against measurements. They leave out anharmonicity, expansion, the glass transition and the configurational entropy.", "heat_capacity_j_per_g_k": {"100 K": 0.189, "150 K": 0.216, "200 K": 0.228, "250 K": 0.234, "300 K": 0.237, "400 K": 0.241, "500 K": 0.242, "600 K": 0.243}, "vibrational_entropy_at_300_k_j_per_k_and_mole_of_atoms": 44.9, "zero_point_energy_mev_per_atom": 21.7}, "vibrations": {"method": "Our sums over the same harmonic r²SCAN+rVV10 modes and Allen–Feldman diffusivities of our DFT code, with the cells pooled. A participation ratio is 1 where all atoms share a mode's energy equally.", "known_error": "They weren't checked against measurements. In four cells of various glasses, VASP's wavenumbers agreed within about 5 cm⁻¹ (root mean square). So small a cell describes the lowest band poorly, and overstates a localised mode's participation ratio.", "columns": ["per cent of the modes", "their mean diffusivity in mm²/s", "per cent of the conductivity at 300 K", "their mean participation ratio at Γ"], "by_wavenumber_per_cm": {"0 to 20": [2.2, 0.528, 9.8, 0.28], "20 to 40": [9.2, 0.302, 23.7, 0.44], "40 to 60": [13.6, 0.219, 25.3, 0.48], "60 to 80": [14.3, 0.163, 19.7, 0.47], "80 to 100": [10.4, 0.106, 9.2, 0.38], "100 to 120": [5.9, 0.062, 3.0, 0.24], "120 to 140": [6.9, 0.052, 3.0, 0.22], "140 to 160": [9.0, 0.037, 2.7, 0.21], "160 to 180": [7.9, 0.025, 1.6, 0.16], "180 to 200": [5.7, 0.02, 0.9, 0.1], "200 to 220": [5.3, 0.012, 0.5, 0.08], "220 to 240": [4.8, 0.009, 0.3, 0.06], "240 to 260": [2.8, 0.006, 0.1, 0.05], "260 to 280": [1.6, 0.003, 0.0, 0.05], "280 to 300": [0.2, 0.0, 0.0, 0.03]}}, "run_times": ["r²SCAN+rVV10 relaxation, perturbation theory and Allen–Feldman sums in our DFT code, 6 runs (100 atoms): 925 to 1,219 s each on 16 vCPUs (AMD EPYC)."]}